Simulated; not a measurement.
{"formula": "Y2CuAgSn2", "space_group": "Pm", "property": "relaxed structure and formation energy", "method": {"name": "r²SCAN", "program": "dft", "known_error": "On alloys and other crystals with few anions or none in our tests, it missed measured formation enthalpies by 0.05 eV per atom and volumes by 1.5% on average. Its competing phases and elements may have used any of our builds. Put on one zero, their energies agreed within 0.13 meV per atom in nine of ten, but about one magnetic run in fifty ended in another state."}, "notes": ["A learned potential took the relaxation's first steps, and DFT finished it. No distortion of lower symmetry was looked for, except any that an order of spins or orbitals brings, so the crystal may be unstable against one.", "The values with spin–orbit coupling rest on a further run, with no atom moved. All the others leave it out.", "The hull is built from a list of measured and predicted phases of these elements, in the same method. Most of those were relaxed by a learned potential and then loosely by DFT, which in a few left the potential's cell as it was.", "In our tests the cohesive energies of 22 transition metals missed by 0.4 eV per atom on average, and a compound carries its elements' errors in proportion.", "The states at the Fermi level are averaged over about 0.1 eV.", "A label such as Y1 counts that element's sites, in the structure's order.", "The formation energy is relative to hcp Y (ferromagnetic in r²SCAN, unlike the real metal; the moments lower that metal by about 40 meV per Y atom), fcc Cu, fcc Ag and grey Sn.", "Our list of phases has no other structure of this formula, so none was compared.", "r²SCAN puts grey tin, the reference for Sn, about 0.1 eV per atom too far below white tin, the metal (against the real difference in Mehl et al., arXiv:2010.07168). So a metal's formation energy can be about 0.1 eV too high for each Sn atom, as our fit to measured intermetallics also finds, with a wide scatter. That changes its energy above the hull only where elemental Sn is a competing phase."], "structure": {"cell": {"a": 8.074, "b": 4.649, "c": 15.436, "beta": 99.83}, "sites": [["Y", "1a", 0, 0, 0], ["Y", "1a", 0.2421, 0, 0.7501], ["Y", "1a", 0.4909, 0, 0.5021], ["Y", "1a", 0.7469, 0, 0.2443], ["Y", "1b", 0.0061, 0.5, 0.5041], ["Y", "1b", 0.2465, 0.5, 0.2442], ["Y", "1b", 0.5022, 0.5, 0.0035], ["Y", "1b", 0.7605, 0.5, 0.7559], ["Cu", "1a", 0.1851, 0, 0.5651], ["Cu", "1a", 0.688, 0, 0.0603], ["Cu", "1a", 0.9393, 0, 0.8154], ["Cu", "1b", 0.186, 0.5, 0.0599], ["Ag", "1a", 0.435, 0, 0.3117], ["Ag", "1b", 0.4382, 0.5, 0.8141], ["Ag", "1b", 0.6872, 0.5, 0.5656], ["Ag", "1b", 0.9366, 0.5, 0.3127], ["Sn", "1a", 0.1237, 0, 0.3791], ["Sn", "1a", 0.372, 0, 0.1198], ["Sn", "1a", 0.6326, 0, 0.8785], ["Sn", "1a", 0.8807, 0, 0.63], ["Sn", "1b", 0.1221, 0.5, 0.8784], ["Sn", "1b", 0.368, 0.5, 0.6257], ["Sn", "1b", 0.6241, 0.5, 0.3757], ["Sn", "1b", 0.8742, 0.5, 0.1205]], "relaxed_in": "r²SCAN", "before_relaxation": {"source": "a calculated one from the Open Quantum Materials Database", "space_group": "Pm", "cell": {"a": 8.118, "b": 4.675, "c": 15.519, "beta": 99.82}, "sites": [["Y", "1a", 0, 0, 0], ["Y", "1a", 0.2418, 0, 0.7498], ["Y", "1a", 0.492, 0, 0.5021], ["Y", "1a", 0.7479, 0, 0.2441], ["Y", "1b", 0.008, 0.5, 0.5041], ["Y", "1b", 0.2475, 0.5, 0.244], ["Y", "1b", 0.5023, 0.5, 0.0038], ["Y", "1b", 0.7609, 0.5, 0.7559], ["Cu", "1a", 0.1864, 0, 0.5648], ["Cu", "1a", 0.6881, 0, 0.0603], ["Cu", "1a", 0.9392, 0, 0.8153], ["Cu", "1b", 0.1859, 0.5, 0.0599], ["Ag", "1a", 0.4363, 0, 0.3118], ["Ag", "1b", 0.4382, 0.5, 0.8141], ["Ag", "1b", 0.6886, 0.5, 0.5653], ["Ag", "1b", 0.9379, 0.5, 0.3128], ["Sn", "1a", 0.1251, 0, 0.3789], ["Sn", "1a", 0.3723, 0, 0.1199], ["Sn", "1a", 0.6325, 0, 0.8784], ["Sn", "1a", 0.8815, 0, 0.6296], ["Sn", "1b", 0.1218, 0.5, 0.8781], ["Sn", "1b", 0.3692, 0.5, 0.6255], ["Sn", "1b", 0.6252, 0.5, 0.3755], ["Sn", "1b", 0.8745, 0.5, 0.1204]]}}, "values": {"formation_energy_eV_per_atom": -0.642, "energy_above_hull_meV_per_atom": 32, "cohesive_energy_eV_per_atom": 4.23, "band_gap_eV": 0.0, "states_at_fermi_level_per_eV_per_atom": 0.13, "unenhanced_sommerfeld_coefficient_mJ_per_K2_per_mol_of_atoms": 0.3, "density_g_per_cm3": 6.82, "volume_Å3_per_atom": 23.79, "magnetic_order": "none", "formation_energy_with_spin_orbit_eV_per_atom": -0.643, "band_gap_with_spin_orbit_eV": 0.0, "states_at_fermi_level_with_spin_orbit_per_eV_per_atom": 0.13, "dimensions_of_bonding": 3, "is_polar": true, "nearest_neighbours_Å": {"Cu–Sn": 2.76, "Y–Cu": 2.8, "Ag–Sn": 2.85}, "neighbours": {"Y1": "4 Cu (1 at 2.81, 1 at 2.83 and 2 at 2.84 Å) and 6 Sn (1 at 3.23, 2 at 3.24 and 3 at 3.25 Å)", "Y2, Y5 and Y8": "2 Cu at 2.80 to 2.81 Å, 2 Ag at 2.89 to 2.91 Å and 6 Sn at 3.18 to 3.45 Å", "Y3, Y4 and Y6": "1 Cu at 2.80 Å, 3 Ag at 2.87 to 2.90 Å and 6 Sn at 3.24 to 3.42 Å", "Y7": "3 Cu (2 at 2.82 and 1 at 2.83 Å), 1 Ag at 2.88 Å and 6 Sn at 3.22 to 3.34 Å", "Cu1, Cu2, Cu3 and Cu4": "4 Y at 2.80 to 2.84 Å and 4 Sn at 2.76 to 2.86 Å", "Ag1, Ag2, Ag3 and Ag4": "4 Sn at 2.85 to 2.92 Å and 4 Y at 2.87 to 2.91 Å", "Sn1": "1 Cu at 2.83 Å, 3 Ag (2 at 2.86 and 1 at 2.88 Å) and 6 Y (1 at 3.24, 2 at 3.26 and 3 at 3.38 Å)", "Sn2 and Sn8": "3 Cu at 2.83 to 2.86 Å, 1 Ag at 2.92 Å and 6 Y at 3.22 to 3.30 Å", "Sn3, Sn4 and Sn6": "2 Cu at 2.76 to 2.83 Å, 2 Ag at 2.87 to 2.88 Å and 6 Y at 3.18 to 3.45 Å", "Sn5": "3 Cu (1 at 2.76 and 2 at 2.83 Å), 1 Ag at 2.89 Å and 6 Y at 3.20 to 3.34 Å", "Sn7": "4 Ag (1 at 2.85, 2 at 2.86 and 1 at 2.89 Å) and 6 Y at 3.33 to 3.37 Å"}, "lowest_mixture_of_other_formulas": [{"formula": "YAgSn", "space_group": "P6_3mc", "share_of_atoms": 0.5, "formation_energy_eV_per_atom": -0.666, "structure_is_from": "the Materials Project"}, {"formula": "YCuSn", "space_group": "F-43m", "share_of_atoms": 0.5, "formation_energy_eV_per_atom": -0.681, "structure_is_from": "our own calculations"}], "energy_above_that_mixture_meV_per_atom": 32}, "notes_on_the_results": {"notes": ["No lower state came from starting with parallel spins."]}, "run_times": {"relaxation_and_ground_state": ["The learned potential PET-MAD, first guess at the structure, which DFT may not use (24 atoms): 12 s on 4 vCPUs (AMD EPYC).", "r²SCAN single point, 5 runs (24 atoms): from 20 s (18 k-points, spin-polarised) to 1.7 min (70 k-points, spin-polarised, light settings) on 16 vCPUs, summing to 4.1 min.", "r²SCAN relaxation (24 atoms, 64 k-points, 4 steps): 77 s on 16 vCPUs (Intel Xeon).", "r²SCAN single point with band energies (24 atoms, 84 k-points, bands at 128 k-points): 2.1 min on 16 vCPUs (Intel Xeon).", "r²SCAN single point with density of states (24 atoms, 40 k-points, 320-point k-mesh for the density of states): 1.9 min on 16 vCPUs (Intel Xeon).", "r²SCAN+SOC single point with density of states (24 atoms, 40 k-points, 320-point k-mesh for the density of states): 4.7 min on 16 vCPUs (Intel Xeon).", "Together these used 3.8 vCPU-hours."]}}